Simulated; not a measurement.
{"formula": "Ti9GaAl2", "space_group": "P4/mmm", "property": "relaxed structure and formation energy", "method": {"name": "r²SCAN", "program": "dft", "known_error": "On alloys and other crystals with few anions or none in our tests, it missed measured formation enthalpies by 0.05 eV per atom and volumes by 1.5% on average. Its competing phases and elements may have used any of our builds. Put on one zero, their energies agreed within 0.13 meV per atom in nine of ten, but about one magnetic run in fifty ended in another state."}, "notes": ["A learned potential took the relaxation's first steps, and DFT finished it. No distortion of lower symmetry was looked for, except any that an order of spins or orbitals brings, so the crystal may be unstable against one.", "The hull is built from a list of measured and predicted phases of these elements, in the same method. Most of those were relaxed by a learned potential and then loosely by DFT, which in a few left the potential's cell as it was.", "In our tests the cohesive energies of 22 transition metals missed by 0.4 eV per atom on average, and a compound carries its elements' errors in proportion.", "The states at the Fermi level are averaged over about 0.1 eV.", "A label such as Ti1 counts that element's sites, in the structure's order.", "The formation energy is relative to ω-Ti (lower in r²SCAN than its usual form), α-Ga and fcc Al.", "Our list of phases has no other structure of this formula, so none was compared."], "caution": "Some of these results are doubtful; see the notes after them.", "structure": {"cell": {"a": 4.039, "c": 12.081}, "sites": [["Ti", "1a", 0, 0, 0], ["Ti", "2e", 0, 0.5, 0.5], ["Ti", "2g", 0, 0, 0.3316], ["Ti", "4i", 0, 0.5, 0.1652], ["Ga", "1c", 0.5, 0.5, 0], ["Al", "2h", 0.5, 0.5, 0.3328]], "relaxed_in": "r²SCAN", "before_relaxation": {"source": "a calculated one from the Alexandria database", "space_group": "P4/mmm", "cell": {"a": 4.037, "c": 12.118}, "sites": [["Ti", "1a", 0, 0, 0], ["Ti", "2e", 0, 0.5, 0.5], ["Ti", "2g", 0, 0, 0.3322], ["Ti", "4i", 0, 0.5, 0.1657], ["Ga", "1c", 0.5, 0.5, 0], ["Al", "2h", 0.5, 0.5, 0.3328]]}}, "values": {"formation_energy_eV_per_atom": -0.289, "energy_above_hull_meV_per_atom": 24, "cohesive_energy_eV_per_atom": 4.64, "band_gap_eV": 0.0, "states_at_fermi_level_per_eV_per_atom": 0.88, "unenhanced_sommerfeld_coefficient_mJ_per_K2_per_mol_of_atoms": 2.08, "density_g_per_cm3": 4.67, "volume_Å3_per_atom": 16.42, "magnetic_order": "antiferromagnetic", "kind_of_order_is_decided_in_this_method": false, "net_moment_μB_per_formula_unit": 0.0, "dimensions_of_bonding": 3, "is_polar": false, "nearest_neighbours_Å": {"Ti–Ga": 2.84, "Ti–Ti": 2.84, "Ti–Al": 2.86}, "neighbours": {"Ti1": "8 Ti at 2.84 Å and 4 Ga at 2.86 Å [cuboctahedron]", "Ti2": "8 Ti (4 at 2.86 and 4 at 2.87 Å) and 4 Al at 2.86 Å [cuboctahedron]", "Ti3": "8 Ti (4 at 2.85 and 4 at 2.87 Å) and 4 Al at 2.86 Å [cuboctahedron]", "Ti4": "8 Ti (2 at 2.84, 2 at 2.85 and 4 at 2.86 Å), 2 Ga at 2.84 Å and 2 Al at 2.86 Å [cuboctahedron]", "Ga": "12 Ti (8 at 2.84 and 4 at 2.86 Å) [cuboctahedron]", "Al": "12 Ti at 2.86 Å [cuboctahedron]"}, "lowest_mixture_of_other_formulas": [{"formula": "Ti3Al", "space_group": "P6_3/mmc", "share_of_atoms": 0.667, "formation_energy_eV_per_atom": -0.296, "structure_is_from": "the Materials Project"}, {"formula": "Ti3Ga", "space_group": "P6_3/mmc", "share_of_atoms": 0.333, "formation_energy_eV_per_atom": -0.346, "structure_is_from": "the Materials Project"}], "energy_above_that_mixture_meV_per_atom": 24}, "notes_on_the_results": {"notes": ["The magnetic order is undecided, since the lowest states are too close to rank with confidence. DFT often gives a metal weak moments that the real one lacks, so this one's may not be real."]}, "run_times": {"relaxation_and_ground_state": ["The learned potential PET-MAD, first guess at the structure, which DFT may not use (12 atoms): 13 s on 4 vCPUs (AMD EPYC).", "r²SCAN single point, 12 runs (12 atoms): from 13 s (256 k-points, light settings) to 31 s (256 k-points, spin-polarised, light settings) on 4 vCPUs (AMD EPYC), summing to 4.9 min.", "r²SCAN single point, 5 runs (12 atoms, spin-polarised): from 16 s (256 k-points, light settings) to 36 s (432 k-points) on 16 vCPUs (AMD EPYC), summing to 1.9 min.", "r²SCAN relaxation, 6 runs (12 atoms, spin-polarised): from 14 s (243 k-points, 4 steps) to 63 s (432 k-points, 5 steps) on 16 vCPUs (AMD EPYC), summing to 2.8 min.", "r²SCAN single point with band energies (12 atoms, 432 k-points, bands at 203 k-points, spin-polarised): 70 s on 16 vCPUs (AMD EPYC).", "Together these used 1.9 vCPU-hours."]}}